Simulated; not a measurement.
{"formula": "Ba2ErCu3O7", "space_group": "Pmmm", "property": "magnetic ground state among collinear orders", "method": {"name": "r²SCAN", "program": "our DFT code", "known_error": "On oxides and halides that come out as metals without a U in our tests, it told rightly whether a magnet has a net moment or is an antiferromagnet in 25 of 44, and gave moments to 32 of 38 that have no magnetic order. Its competing phases and elements may have used one too. Put on one zero, their energies agreed within 0.13 meV per atom in nine of ten, but about one magnetic run in fifty ended in another state."}, "notes": ["The moments are spins alone, and a site's is that within a sphere whose radius is about 0.4 of its atom's shortest bond.", "A label such as Cu2 counts that element's sites, in the structure's order.", "Er is calculated as trivalent, with its 4f electrons held in the core, so their moment and levels are left out. Its PAW file is pslibrary's, regenerated with an added f projector that was set by agreement with VASP.", "Without a U, r²SCAN can turn an insulating oxide or halide with moments into a metal.", "r²SCAN can give a metal moments that are too large, or that the real one lacks, and can choose the wrong order."], "caution": "Some of these results are doubtful; see the notes after them.", "structure": {"cell": {"a": 3.806, "b": 3.858, "c": 11.615}, "sites": [["Ba", "2q", 0, 0, 0.3172], ["Er", "1a", 0, 0, 0], ["Cu", "1h", 0.5, 0.5, 0.5], ["Cu", "2t", 0.5, 0.5, 0.1434], ["O", "1d", 0.5, 0, 0.5], ["O", "2r", 0, 0.5, 0.1199], ["O", "2s", 0.5, 0, 0.1202], ["O", "2t", 0.5, 0.5, 0.3407]], "relaxed_in": "r²SCAN", "starting_structure": "a calculated one from the Materials Project"}, "values": {"magnetic_order_without_4f_moments": "antiferromagnetic", "kind_of_order_is_decided_in_this_method": true, "net_moment_without_4f_moments_μB_per_formula_unit": 0.0, "site_moments_without_4f_moments_μB": {"Cu2": [0.43, -0.43]}, "list_of_orders": [{"order": "the ground state's order (spins opposed in none of the Cu2–Cu2 pairs at 3.32 Å, all at 3.80 Å, all at 3.86 Å and all at 8.30 Å)", "energy_meV_per_magnetic_atom": -19.3}, {"order": "spins opposed in none of the Cu2–Cu2 pairs at 3.32 Å, all at 3.80 Å, all at 3.86 Å and none at 8.30 Å", "energy_meV_per_magnetic_atom": -18.7}, {"order": "no moments", "energy_meV_per_magnetic_atom": 0}, {"order": "spins opposed in all of the Cu2–Cu2 pairs at 3.32 Å, none at 3.80 Å, none at 3.86 Å and all at 8.30 Å (0.3 μB on Cu)", "energy_meV_per_magnetic_atom": 14.8}]}, "ground_state": {"method": "r²SCAN", "program": "our DFT code", "energy_above_hull_meV_per_atom": 12}, "notes_on_the_results": {"notes": ["By their coarse meshes of k-points, the list's energies can be several meV off.", "Spins are parallel out to 3.33 Å, and opposed in all of the Cu2–Cu2 pairs at 3.81 Å and in all at 3.86 Å. The pairs that O bridges at over 140° are Cu–O–Cu at 3.81 Å (164°) and 3.86 Å (164°), all opposed.", "This is the lowest state found from 11 collinear starts. The list's distances and energies, per magnetic atom, are from rougher runs with fewer k-points, on the structure relaxed from parallel spins. With the two compared states relaxed and with the full k-points, this state lies 21 meV per magnetic atom below the state without moments. The atoms that count as magnetic here are 2/3 of the Cu."]}}